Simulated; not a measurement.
{"formula": "MnRh5S", "space_group": "P4/mmm", "property": "orbital make-up of the electronic states", "method": {"name": "r²SCAN, with Löwdin's projections of the states", "program": "our DFT code", "known_error": "In our tests on 61 crystals, our DFT code and VASP agreed within 0.05 eV on a centre and 1 point on a share nine times in ten, but another choice of orbitals often changes a share by 10 to 60% of itself, and typically moves a centre by 0.1 eV, or by 0.3 for an early metal's d and 0.7 for a metal's p."}, "notes": ["Our DFT code projects the states on free atoms' orbitals, made orthogonal by Löwdin's method, and our own script averages over energy, so counts and shares are approximate.", "A shell's centre is the mean energy of the middle 80% of its filled states, over all its element's atoms, and its marks are the means around their 10% and 90% points. Its count includes its share of the bonds, so a formally empty shell has one too.", "Energies are from the Fermi level, and states are counted down to −12 eV, or −17 for S 3p. A shell may have gaps between its marks, so its centre is a mean and needn't be a level. Weight in a distant band can pull a mark far out, and the centre too.", "Densities of states are of both spins, and are converged to about 5%, except beside narrow peaks and in dips. Those at the Fermi level are averaged over about 0.1 eV, so beside a steep edge they take in its tail.", "The rest of the states lies in shells that aren't named, such as most elements' outer s, or in no orbital, as between the atoms. Most metals' empty p shells aren't projected on, so their neighbours' counts and shares take in part of that weight.", "The remaining notes are on the crystal's structure and ground state.", "r²SCAN can give a metal moments that are too large, or that the real one lacks, and can choose the wrong order."], "structure": {"cell": {"a": 3.854, "c": 6.579}, "sites": [["Mn", "1a", 0, 0, 0], ["Rh", "1c", 0.5, 0.5, 0], ["Rh", "4i", 0, 0.5, 0.2906], ["S", "1d", 0.5, 0.5, 0.5]], "relaxed_in": "r²SCAN", "starting_structure": "a calculated one from the Alexandria database"}, "values": {"filled_shells": {"Mn 3d": {"electrons_per_atom": 5.5, "centre_eV": -2.7, "lower_mark_eV": -4.5, "upper_mark_eV": -0.6}, "Rh 4d": {"electrons_per_atom": 8.3, "centre_eV": -2.73, "lower_mark_eV": -5.2, "upper_mark_eV": -0.7}, "S 3p": {"electrons_per_atom": 4.1, "centre_eV": -7.08, "lower_mark_eV": -8.1, "upper_mark_eV": -2.5}}, "states_at_the_fermi_level_per_eV_per_atom": 0.77, "mean_states_per_eV_per_atom_in_ranges_from_the_fermi_level": {"−1.5 to 0 eV": 1.26, "−0.3 to 0 eV": 0.9, "0 to 0.3 eV": 0.89, "0 to 1.5 eV": 0.56}, "shares_at_the_fermi_level_percent": {"Rh 4d": 80, "Mn 3d": 9, "S 3p": 3, "the rest": 8}, "states_at_the_fermi_level_per_eV_per_atom_of_its_element": {"Mn 3d": 0.51, "Rh 4d": 0.86, "S 3p": 0.16}}, "ground_state": {"method": "r²SCAN", "program": "our DFT code", "energy_above_hull_meV_per_atom": 79, "magnetic_order": "ferromagnetic"}, "notes_on_the_results": {"notes": ["Within 1.5 eV of the Fermi level the density of states, per eV and atom and averaged over about 0.1 eV, is highest (1.58) at −0.95 eV. Within 1.5 eV of the Fermi level it is lowest (0.32) at +1.00 eV."]}, "run_times": {"this_property": ["Our DFT code, r²SCAN single point with density of states, 2 runs (7 atoms, 2,890-point k-mesh for the density of states, spin-polarised): 28 s (486 k-points) and 50 s (1,568 k-points) on 16 vCPUs (AMD EPYC)."]}}